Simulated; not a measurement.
{"material": "amorphous SiO₂/largely crystalline HfO₂ with an oxide layer of 75% Ac and 25% Pm", "family": "dipole layers between amorphous silica and largely crystalline hafnia", "design": {"dopant": "Ac", "codopant": "Pm", "share": 25}, "added_cations_1e14_per_cm2": {"Ac": 5.44, "Pm": 1.81}, "method": "Learned potentials made this structure. NEP89 quenched the two films, and PET-MAD relaxed them, and then, with every mass set to 25 u, melted the middle of the stack at 5000 K, held it at 3200 K for 4.5 ps, cooled it to 1400 K in 9 ps and then to 100 K, and relaxed it. r²SCAN in our DFT code at 500 eV (PAW, Γ point, dipole correction) then relaxed it for up to 12 steps, towards 0.12 eV/Å. Atoms tagged 0 stayed where the potentials put them, and those tagged 2 moved as one body. The undoped stacks' and crystalline oxides' values were calculated beforehand in our DFT code, with the same PAW files. A threshold shift is the vacuum step of a blank, which is the same stack with a layer of HfO₂, less this stack's. The learned potential is poor for open 4f shells, so it melted La in place of Pm, and only the DFT relaxation tells the two apart. There Pm is trivalent, with its 4f electrons held in the core, so their levels are left out of the gap.", "check_against_measurements": "This method missed its check: for six elements, differences between mean shifts were 0.32 V off, where 0.25 was allowed and predicting no change gives 0.44. That supports a large change's direction, and not its size. The other quantities are unchecked. No measured shift was compared for Ac. No measured shift was compared for Pm.", "limits": "There is no silicon channel, gate metal or fixed charge, and the layer was put at the interface by hand. The potentials have no explicit long-range electrostatics. PET-MAD's energies favour large dipoles more than r²SCAN's do, so it probably exaggerates differences between layers. The slab's free faces can set its gap. The melt's height is fixed by an assumed volume for each oxide, which the added thickness mostly repeats.", "note": "This is one small glass. Its step scatters from glass to glass by 0.6 to 1.2 V, depending on the layer, so only the mean of many is a prediction. A state's shares are as our DFT code divides it among the atoms, and another division would give other shares.", "caution": "Some of these results are doubtful; see the notes after them.", "zero_of_the_shifts": "The blank only adds HfO₂ to HfO₂, which should shift nothing, yet its vacuum step lies 0.26 ± 0.05 V from that of the stack with no layer, for an unknown cause. So the zero of these shifts is unsure by about that much, and those from the blank were mostly more negative than the measured ones.", "threshold_shift_of_all_cells_V": {"mean": -0.536, "standard_error": 0.059, "cells": 127, "mean_from_the_stack_with_no_layer": -0.267}, "r2SCAN": {"vacuum_step_hafnia_less_silica_eV": -0.542, "slab_gap_eV": 4.362, "highest_filled_state_shares": {"Si": 0.01, "O": 0.94, "Hf": 0.01, "Ac": 0.03, "Pm": 0.01}, "lowest_empty_state_shares": {"Si": 0.06, "O": 0.56, "Hf": 0.28, "Ac": 0.09, "Pm": 0.01}, "threshold_shift_V": -1.6, "largest_force_left_eV_per_angstrom": 0.423, "dopants": {"Ac": {"effective_coordination_number": 5.82, "oxygen_bond_angstrom": 2.53, "share_of_its_oxygens_on_Si": 0.56, "share_of_its_oxygens_on_Hf": 0.48}, "Pm": {"effective_coordination_number": 5.68, "oxygen_bond_angstrom": 2.393, "share_of_its_oxygens_on_Si": 0.21, "share_of_its_oxygens_on_Hf": 0.64}}, "Si_O_Si_bridges": 41, "oxygens_on_one_Si": 14, "O_O_bonds": 0}, "structure_from_the_learned_potentials": {"cell_angstrom": [10.5, 10.5, 30.0], "elements": "Si Si O O O Si O Si Si O O Si O O Si O O O O O O Si O O Si Si Si Si O O O Si O O O O Si O Si O O O O O Si O O O Si O O Si O Si O O Si O O O Si O Si O O O O O Si O Si O Hf O Hf O O O O O O O O O Hf Hf Hf Hf O O O O O O O Hf Hf Hf O O O O O Hf Hf O O O O Hf O Hf O O O Hf O Hf Hf O Hf O O Hf O O O O Hf Hf Hf O Hf O O O O O Hf O Hf O O O Ac O Ac O O Pm Pm O Ac O Ac O O Ac O O O O O Ac", "tags": "11010011101110000100101101000010011000100000001101111100010111110011101111111111112121212122211211222122222122221212212212121221212111212111122211111111111111111111", "positions_angstrom": [[9.582, 6.072, 14.283], [5.72, 7.501, 9.63], [6.332, 1.3, 5.302], [1.264, 0.817, 12.187], [5.314, 8.679, 8.509], [4.929, 1.329, 6.155], [3.582, 2.031, 11.786], [8.588, 3.986, 10.608], [1.369, 7.834, 13.956], [9.841, 3.925, 7.029], [7.582, 4.659, 11.704], [7.568, 1.414, 11.505], [2.265, 3.934, 17.059], [1.359, 10.039, 5.548], [8.41, 9.022, 7.496], [3.289, 8.158, 5.728], [5.456, 6.79, 6.525], [9.421, 8.294, 11.259], [3.045, 9.826, 7.741], [9.927, 9.384, 7.067], [4.426, 6.594, 10.119], [8.284, 3.799, 7.49], [1.457, 3.377, 11.583], [8.719, 2.409, 10.997], [10.483, 0.13, 6.193], [4.153, 0.259, 17.131], [7.74, 1.018, 6.076], [6.879, 6.454, 7.219], [4.402, 2.863, 6.235], [0.426, 1.409, 7.064], [9.541, 6.5, 15.834], [3.821, 6.833, 6.508], [3.861, 0.31, 5.465], [4.246, 9.301, 16.411], [6.029, 1.674, 15.134], [8.003, 7.577, 6.891], [0.567, 2.962, 7.455], [3.082, 6.84, 7.986], [0.925, 4.065, 10.257], [7.867, 2.301, 7.062], [8.279, 9.181, 9.088], [9.19, 0.723, 5.322], [6.716, 6.516, 8.839], [3.444, 5.372, 5.881], [4.472, 10.071, 8.514], [1.948, 3.514, 6.88], [6.102, 1.717, 10.833], [4.214, 0.012, 10.108], [2.856, 9.693, 6.111], [0.468, 6.466, 13.594], [10.007, 4.759, 10.641], [3.364, 5.764, 9.161], [6.6, 8.141, 10.847], [6.347, 0.662, 13.912], [8.104, 3.951, 9.082], [0.556, 2.949, 9.073], [3.469, 4.04, 6.831], [9.021, 4.507, 14.059], [7.447, 10.14, 6.858], [3.172, 1.327, 16.47], [7.619, 5.073, 13.281], [5.145, 0.279, 12.789], [2.073, 2.175, 12.487], [7.448, 1.556, 13.101], [3.98, 4.497, 8.336], [5.157, 0.792, 7.689], [1.989, 5.261, 9.851], [7.953, 10.387, 11.266], [4.734, 1.0, 11.361], [7.414, 4.981, 6.794], [8.079, 8.894, 10.672], [0.355, 8.968, 14.493], [7.591, 6.308, 20.585], [0.681, 7.666, 18.982], [7.536, 1.071, 20.66], [3.674, 7.59, 18.886], [7.57, 4.83, 19.01], [8.182, 6.648, 13.533], [8.013, 7.417, 18.946], [8.944, 1.029, 15.94], [5.814, 5.178, 20.745], [9.414, 7.765, 21.053], [2.348, 9.495, 24.69], [9.24, 10.452, 20.68], [2.345, 2.811, 23.164], [2.351, 3.74, 19.257], [5.845, 8.06, 23.17], [9.469, 8.932, 19.341], [4.096, 6.657, 22.684], [5.848, 2.497, 21.014], [9.347, 9.492, 24.695], [7.595, 9.179, 22.877], [2.345, 1.435, 24.637], [9.344, 5.206, 20.772], [2.268, 2.512, 20.964], [4.098, 0.146, 24.262], [2.263, 9.016, 19.499], [9.393, 3.727, 19.234], [2.346, 6.686, 24.64], [0.596, 9.179, 22.874], [0.599, 6.658, 22.683], [7.55, 2.194, 19.008], [0.596, 3.929, 22.872], [5.846, 2.812, 23.164], [7.597, 0.145, 24.263], [2.343, 4.244, 24.691], [7.594, 6.659, 22.684], [4.098, 4.975, 18.91], [4.095, 1.408, 22.68], [7.596, 5.395, 24.263], [0.598, 1.407, 22.679], [9.346, 2.811, 23.164], [0.568, 4.93, 18.952], [5.847, 4.24, 24.693], [5.878, 10.494, 20.415], [4.095, 5.395, 24.265], [7.597, 1.407, 22.68], [7.398, 1.802, 16.952], [0.597, 5.395, 24.262], [9.346, 6.682, 24.637], [0.593, 1.133, 20.541], [4.096, 3.929, 22.876], [2.326, 7.766, 21.076], [9.346, 8.061, 23.168], [2.372, 10.485, 20.891], [4.099, 9.182, 22.873], [9.346, 1.431, 24.633], [0.635, 2.376, 18.899], [2.347, 8.062, 23.167], [4.125, 1.089, 20.551], [0.597, 0.146, 24.26], [5.844, 7.673, 20.888], [4.12, 6.377, 20.548], [8.245, 9.892, 18.063], [5.845, 9.489, 24.698], [6.295, 4.87, 14.142], [9.347, 4.242, 24.691], [0.64, 10.18, 18.982], [5.755, 3.719, 19.29], [9.391, 2.495, 20.939], [0.569, 6.302, 20.579], [5.847, 1.429, 24.632], [7.597, 3.929, 22.874], [5.843, 6.68, 24.639], [4.312, 3.464, 15.43], [2.35, 5.236, 20.714], [5.0, 7.784, 14.728], [5.735, 0.63, 17.455], [2.492, 7.376, 15.028], [2.492, 6.29, 17.086], [7.499, 5.475, 16.682], [2.114, 8.26, 12.578], [5.982, 8.768, 18.466], [3.669, 10.351, 18.704], [0.959, 9.408, 11.042], [2.149, 2.618, 14.044], [6.764, 7.642, 16.324], [8.763, 9.104, 15.638], [4.459, 5.855, 16.089], [4.067, 2.467, 19.1], [6.131, 3.494, 17.159], [9.019, 3.4, 17.201], [6.795, 9.706, 14.408], [0.712, 2.169, 16.227]]}, "structure_after_r2SCAN": {"cell_angstrom": [10.5, 10.5, 30.0], "elements": "Si Si O O O Si O Si Si O O Si O O Si O O O O O O Si O O Si Si Si Si O O O Si O O O O Si O Si O O O O O Si O O O Si O O Si O Si O O Si O O O Si O Si O O O O O Si O Si O Hf O Hf O O O O O O O O O Hf Hf Hf Hf O O O O O O O Hf Hf Hf O O O O O Hf Hf O O O O Hf O Hf O O O Hf O Hf Hf O Hf O O Hf O O O O Hf Hf Hf O Hf O O O O O Hf O Hf O O O Ac O Ac O O Pm Pm O Ac O Ac O O Ac O O O O O Ac", "tags": "11010011101110000100101101000010011000100000001101111100010111110011101111111111112121212122211211222122222122221212212212121221212111212111122211111111111111111111", "positions_angstrom": [[9.84, 5.415, 14.317], [5.72, 7.512, 9.626], [6.332, 1.3, 5.302], [1.477, 0.572, 12.027], [5.314, 8.679, 8.509], [4.929, 1.329, 6.155], [3.776, 1.955, 11.812], [8.612, 3.85, 10.605], [1.482, 7.271, 14.104], [9.841, 3.925, 7.029], [7.578, 4.487, 11.692], [7.716, 1.136, 11.479], [2.183, 3.187, 16.928], [1.359, 10.039, 5.548], [8.41, 9.022, 7.496], [3.289, 8.158, 5.728], [5.456, 6.79, 6.525], [9.394, 7.832, 11.054], [3.045, 9.826, 7.741], [9.927, 9.384, 7.067], [4.427, 6.595, 10.112], [8.284, 3.799, 7.49], [1.593, 3.209, 11.518], [8.74, 2.268, 10.968], [10.483, 0.13, 6.193], [4.209, -0.362, 16.961], [7.74, 1.018, 6.076], [6.879, 6.454, 7.219], [4.402, 2.863, 6.235], [0.426, 1.409, 7.064], [9.725, 5.738, 15.89], [3.821, 6.833, 6.508], [3.861, 0.31, 5.465], [4.462, 8.736, 16.197], [6.029, 1.038, 15.062], [8.003, 7.577, 6.891], [0.567, 2.962, 7.455], [3.082, 6.84, 7.986], [0.972, 3.986, 10.29], [7.867, 2.301, 7.062], [8.279, 9.181, 9.088], [9.19, 0.723, 5.322], [6.716, 6.516, 8.839], [3.444, 5.372, 5.881], [4.472, 10.071, 8.514], [1.948, 3.514, 6.88], [6.258, 1.323, 10.742], [4.167, -0.052, 10.078], [2.856, 9.693, 6.111], [0.788, 5.782, 13.738], [10.04, 4.609, 10.731], [3.36, 5.759, 9.166], [6.606, 8.156, 10.826], [6.367, 0.154, 13.759], [8.104, 3.951, 9.082], [0.556, 2.949, 9.073], [3.469, 4.04, 6.831], [9.181, 3.949, 13.881], [7.447, 10.14, 6.858], [3.187, 0.656, 16.284], [7.781, 4.732, 13.291], [5.12, -0.034, 12.675], [2.193, 1.957, 12.374], [7.423, 1.211, 13.056], [3.98, 4.497, 8.336], [5.157, 0.792, 7.689], [2.003, 5.231, 9.887], [8.372, 10.166, 11.341], [4.81, 0.818, 11.323], [7.414, 4.981, 6.794], [8.168, 8.716, 10.633], [0.282, 8.382, 13.934], [7.564, 5.483, 20.37], [0.69, 6.832, 18.768], [7.513, 0.257, 20.419], [3.631, 6.784, 18.637], [7.557, 4.026, 18.87], [8.547, 6.213, 13.579], [7.99, 6.534, 18.687], [8.88, 0.326, 15.749], [5.766, 4.346, 20.554], [9.37, 6.915, 20.82], [2.322, 8.608, 24.468], [9.193, 9.604, 20.437], [2.32, 1.923, 22.942], [2.321, 2.92, 19.052], [5.819, 7.172, 22.948], [9.454, 8.094, 19.095], [4.07, 5.769, 22.462], [5.846, 1.663, 20.792], [9.321, 8.604, 24.473], [7.569, 8.291, 22.655], [2.319, 0.547, 24.415], [9.326, 4.36, 20.601], [2.223, 1.66, 20.754], [4.072, -0.742, 24.04], [2.258, 8.216, 19.268], [9.359, 2.912, 19.067], [2.32, 5.798, 24.418], [0.57, 8.291, 22.652], [0.573, 5.77, 22.461], [7.619, 1.433, 18.801], [0.57, 3.041, 22.65], [5.82, 1.924, 22.942], [7.571, -0.743, 24.041], [2.318, 3.356, 24.469], [7.568, 5.771, 22.462], [4.067, 4.194, 18.688], [4.069, 0.52, 22.458], [7.57, 4.507, 24.041], [0.572, 0.519, 22.457], [9.32, 1.923, 22.942], [0.535, 4.14, 18.769], [5.821, 3.352, 24.471], [5.862, 9.671, 20.213], [4.07, 4.507, 24.043], [7.571, 0.519, 22.458], [7.38, 1.213, 16.725], [0.571, 4.507, 24.04], [9.32, 5.794, 24.415], [0.565, 0.292, 20.314], [4.07, 3.042, 22.654], [2.313, 6.937, 20.851], [9.32, 7.173, 22.946], [2.364, 9.645, 20.68], [4.073, 8.294, 22.651], [9.32, 0.543, 24.411], [0.583, 1.57, 18.699], [2.321, 7.174, 22.945], [4.111, 0.263, 20.322], [0.571, -0.742, 24.038], [5.817, 6.836, 20.663], [4.091, 5.566, 20.31], [8.256, 9.013, 17.83], [5.82, 8.601, 24.476], [6.529, 4.559, 14.255], [9.321, 3.354, 24.469], [0.618, 9.35, 18.787], [5.72, 2.944, 19.078], [9.372, 1.644, 20.756], [0.545, 5.472, 20.364], [5.821, 0.542, 24.41], [7.571, 3.042, 22.652], [5.817, 5.793, 24.417], [4.241, 2.859, 15.289], [2.332, 4.406, 20.506], [4.81, 7.102, 14.544], [5.746, 0.069, 17.413], [2.129, 7.22, 15.564], [2.275, 5.518, 17.04], [7.628, 4.849, 16.641], [2.569, 7.586, 12.94], [5.96, 8.023, 18.226], [3.653, 9.592, 18.485], [0.963, 8.906, 11.604], [2.143, 2.296, 13.948], [6.739, 6.883, 16.112], [8.644, 8.399, 15.353], [4.003, 5.191, 15.69], [4.035, 1.694, 18.927], [6.157, 2.94, 16.986], [9.015, 2.74, 16.99], [6.81, 9.151, 14.062], [0.644, 1.519, 16.004]]}, "notes_on_the_results": {"known_limit": "Where our DFT code holds a lanthanide's 4f shell in the core, it uses pslibrary's PAW files with an added f projector. That projector was set by agreement with VASP, so a repeat in VASP isn't wholly independent. "}, "run_times": ["melt and quench of 2 cells with the learned potential PET-MAD, 64 runs (164 atoms): 2,032 to 6,404 s each on 4 vCPUs (AMD EPYC, Intel Xeon).", "r²SCAN relaxation in our DFT code, 127 runs (164 atoms): 385 to 2,608 s each on 16 vCPUs (AMD EPYC, Intel Xeon).", "HSE06 single point in our DFT code, 4 runs (164 atoms): 927 to 1,540 s each on 16 vCPUs (AMD EPYC)."]}